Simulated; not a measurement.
{"formula": "Mg2Pd3Pt", "space_group": "Cmmm", "property": "orbital make-up of the electronic states", "method": {"name": "r²SCAN, with Löwdin's projections of the states", "program": "our DFT code", "known_error": "In our tests on 61 crystals, our DFT code and VASP agreed within 0.05 eV on a centre and 1 point on a share nine times in ten, but another choice of orbitals often changes a share by 10 to 60% of itself, and typically moves a centre by 0.1 eV, or by 0.3 for an early metal's d and 0.7 for a metal's p."}, "notes": ["Our DFT code projects the states on free atoms' orbitals, made orthogonal by Löwdin's method, and our own script averages over energy, so counts and shares are approximate.", "A shell's centre is the mean energy of the middle 80% of its filled states, over all its element's atoms, and its marks are the means around their 10% and 90% points. Its count includes its share of the bonds, so a formally empty shell has one too.", "Energies are from the Fermi level, and states are counted down to −12 eV. A shell may have gaps between its marks, so its centre is a mean and needn't be a level. Weight in a distant band can pull a mark far out, and the centre too.", "Densities of states are of both spins, and are converged to about 5%, except beside narrow peaks and in dips. Those at the Fermi level are averaged over about 0.1 eV, so beside a steep edge they take in its tail.", "These states are calculated without spin–orbit coupling, which would split Pt 5d."], "caution": "Some of these results are doubtful; see the notes after them.", "structure": {"cell": {"a": 4.008, "b": 12.217, "c": 3.78}, "sites": [["Mg", "4i", 0, 0.3437, 0], ["Pd", "2c", 0.5, 0, 0.5], ["Pd", "4j", 0, 0.1693, 0.5], ["Pt", "2a", 0, 0, 0]], "relaxed_in": "r²SCAN", "starting_structure": "a calculated one from the Alexandria database"}, "values": {"filled_shells": {"Pd 4d": {"electrons_per_atom": 9.5, "centre_eV": -2.72, "lower_mark_eV": -4.5, "upper_mark_eV": -1.0}, "Pt 5d": {"electrons_per_atom": 9.2, "centre_eV": -2.75, "lower_mark_eV": -4.7, "upper_mark_eV": -0.7}}, "states_at_the_fermi_level_per_eV_per_atom": 0.42, "mean_states_per_eV_per_atom_in_ranges_from_the_fermi_level": {"−1.5 to 0 eV": 1.04, "−0.3 to 0 eV": 0.44, "0 to 0.3 eV": 0.38, "0 to 1.5 eV": 0.27}, "shares_at_the_fermi_level_percent": {"Pd 4d": 37, "Pt 5d": 22, "the rest": 40}, "states_at_the_fermi_level_per_eV_per_atom_of_its_element": {"Pd 4d": 0.31, "Pt 5d": 0.56}}, "ground_state": {"method": "r²SCAN", "program": "our DFT code", "energy_above_hull_meV_per_atom": 28, "magnetic_order": "none"}, "notes_on_the_results": {"notes": ["Within 1.5 eV of the Fermi level the density of states, per eV and atom and averaged over about 0.1 eV, is highest (1.67) at the lower end of that range. Within 1.5 eV of the Fermi level it is lowest (0.20) at +1.20 eV.", "The rest of the states lies in shells that aren't named, such as most elements' outer s, or in no orbital, as between the atoms. At the Fermi level it is so large that the named shells are a poor description. Most metals' empty p shells aren't projected on, so their neighbours' counts and shares take in part of that weight."]}, "run_times": {"this_property": ["Our DFT code, r²SCAN single point with density of states (6 atoms, 9×9×9 k-mesh, 17×17×17 k-mesh for the density of states): 18 s on 16 vCPUs (AMD EPYC)."]}}